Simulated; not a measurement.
{"formula": "CaTiO3", "space_group": "Cmcm", "property": "vacancy", "of": {"defect": "O vacancy", "charge": 0}, "method": {"name": "r²SCAN supercell, relaxed in a fixed cell", "program": "dft", "known_error": "In 25 pure metals the vacancy's energy was 0.3 eV from the measured one on average and up to 1.1 eV off, and O's in twelve oxides 0.8 eV and up to 1.9; no alloy or metallic compound was checked, and of magnetic compounds only two oxides, whose O vacancies were 0.3 and 0.9 eV too high."}, "notes": ["Only the neutral defect was calculated, though in a crystal with a gap a charged one may cost less.", "An element's sites are numbered in the order in which the structure lists them.", "The remaining notes are on the crystal's structure and ground state.", "A real form can lie above another if it is made at high pressure or temperature. DFT can also misrank two forms, as r²SCAN puts rutile above anatase, and hcp Co above bcc.", "The gap in r²SCAN is typically 20 to 30% too narrow, by our tests."], "values": {"formation_energy_with_its_atom_put_in_its_element_eV": null, "element_as": null, "change_of_net_moment_muB": null}, "structure": {"cell": {"a": 7.599, "b": 7.675, "c": 7.668}, "sites": [["Ca", "4c", 0, 0.0097, 0.25], ["Ca", "4c", 0, 0.5148, 0.25], ["Ti", "8d", 0.25, 0.25, 0], ["O", "8e", 0.2052, 0, 0], ["O", "8f", 0, 0.2919, 0.0438], ["O", "8g", 0.2048, 0.745, 0.25]], "relaxed_in": "r²SCAN", "starting_structure": "a calculated one from the Materials Project"}, "ground_state": {"method": "r²SCAN", "program": "dft", "energy_above_hull_meV_per_atom": 12, "magnetic_order": "none"}, "notes_on_the_results": {"notes": ["Its energy isn't settled. The crystal itself has a lower form, into which the defect lets it relax. With the atom put back, the supercell of 80 atoms relaxes to 10 meV per atom under the crystal, or 0.82 eV in all. There O has moved furthest, by 0.34 Å, and to within 0.1 Å the space group is P2_1/m. In a supercell of 80 atoms that repeats every 10.8 Å, the calculation gave 5.56 eV for the vacancy on O3, against O₂ molecules. That is after 0.32 eV was taken off, by an estimate, for electrons or holes that crowd the bands. The vacancy is set against the supercell relaxed without it, which lies 0.82 eV under the undistorted crystal. The cell's net moment changed by 0.65 μB. A lone vacancy's energy in this crystal may be very different, so nothing here counts as a value. A learned potential (PET-OMat) finds the crystal itself ready to distort, as DFT does, so DFT started from the undistorted crystal. Other minima weren't looked for, and one may be lower.", "The remaining notes are on the crystal's structure and ground state.", "The crystal lies 12 meV per atom above another structure of this formula, a measured one (COD 1567488) in space group Pnma."]}, "run_times": {"this_property": ["The learned potential PET-OMat, relaxations of a supercell with a vacancy (79 atoms, 3 defect positions): 58 s on 16 vCPUs (AMD EPYC).", "r²SCAN relaxation in a fixed cell, 6 runs (2×2×2 k-mesh): from 37 s (79 atoms, spin-polarised, 2 steps) to 1.8 min (79 atoms, 16 steps) on 16 vCPUs (Intel Xeon), summing to 6.0 min.", "r²SCAN single point, 9 runs: from 22 s (79 atoms, 2×2×2 k-mesh, spin-polarised) to 2.0 min (79 atoms, 16 k-points, spin-polarised) on 16 vCPUs, summing to 8.0 min.", "r²SCAN single point, 2 runs (20 atoms): 5 s (32 k-points) and 6 s (64 k-points) on 4 vCPUs (AMD EPYC).", "Together these used 4.0 vCPU-hours.", "Its runs, timed or not, include those on the perfect crystal, but not any shared ones behind its element's energy."]}}